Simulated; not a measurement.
{"formula": "GaN", "space_group": "P6_3mc", "property": "relaxed structure and ground state", "method": {"name": "vdW-DF-cx", "program": "VASP 6.6.1", "in_general": "The crystal is relaxed with density functional theory in VASP, a plane-wave PAW code, using vdW-DF-cx, a nonlocal van der Waals functional, with spin. DFT starts from a learned potential's guess (PET-MAD or PET-OMat) where that lies near the starting structure, and from the starting structure too where the guess goes far. A few collinear magnetic orders are tried wherever a moment survives, and the relaxation keeps the starting symmetry unless such an order lowers it. All this is at 0 K, for perfectly ordered crystals, without zero-point energy, spin–orbit coupling or a Hubbard U. VASP gives the energies, forces and stresses, and our own optimiser moves the atoms and the cell, with the stress corrected for the finite cutoff."}, "values": {"volume_Å3_per_atom": 11.49, "density_g_per_cm3": 6.05, "formation_energy_eV_per_atom": -0.593, "band_gap_eV": 1.84, "least_direct_gap_eV": 1.84, "magnetic_order": "none"}, "structure": {"cell": {"a": 3.193, "c": 5.205}, "sites": [["Ga", "2b", "1/3", "2/3", 0], ["N", "2b", "1/3", "2/3", 0.3764]], "relaxed_in": "vdW-DF-cx", "starting_structure": "a calculated one from the Materials Project", "before_relaxation": {"space_group": "P6_3mc", "cell": {"a": 3.189, "c": 5.192}, "sites": [["Ga", "2b", "1/3", "2/3", 0], ["N", "2b", "1/3", "2/3", 0.3768]]}}, "notes_on_the_results": {"notes": ["Relaxed GaN: space group P6_3mc, 4 atoms in the primitive cell, 11.49 Å³ per atom, 6.05 g/cm³", "Neighbours: Ga has 4 N (3 at 1.95 and 1 at 1.96 Å) [GaN₄ tetrahedron]. N has 4 Ga (3 at 1.95 and 1 at 1.96 Å). The shortest Ga–Ga distance is 3.19 Å.", "Formation energy: −0.593 eV per atom, from α-Ga (space group Cmce) and N₂ molecules.", "Magnetism: no moments survive from a start with parallel spins.", "Band gap (vdW-DF-cx): 1.84 eV, direct, at Γ."]}, "run_times": {"this_calculation": ["VASP, vdW-DF-cx single point, 2 runs (4 atoms): 21 s (600 k-points) and 29 s (144 k-points, spin-polarised, light settings) on 16 vCPUs.", "The learned potential PET-OMat, finite-difference Hessian to precondition DFT's relaxation (4 atoms): 7 s on 4 vCPUs (Intel Xeon).", "VASP, vdW-DF-cx relaxation (4 atoms, 144 k-points, 3 steps): 33 s on 16 vCPUs (Intel Xeon).", "VASP, vdW-DF-cx single point with band energies (4 atoms, 245 k-points, bands at 128 k-points): 20 s on 16 vCPUs (AMD EPYC).", "Together these used 28 vCPU-minutes."]}}